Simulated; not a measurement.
{"formula": "TlBr4", "space_group": "C2/m", "property": "band gap", "method": {"name": "HSE06, without phonons or spin–orbit coupling, but for the values that name the coupling", "program": "dft", "known_error": "In our tests on 150 semiconductors to which it gave 1 to 4 eV, HSE06 missed the measured gap by 0.3 eV on average, and was up to about 1 eV too narrow in ionic ones."}, "notes": ["HSE06's band edges were sought on its k-mesh, at points where the ground state's bands lie at or near their edges, and where its own levels pointed to a narrower gap. So a place that symmetry doesn't fix is usually taken from those bands, and is only rough.", "The change that spin–orbit coupling makes to the gap is from HSE06 made self-consistent with it.", "Coordinates of k are in the reciprocal axes of the conventional cell."], "caution": "The crystal's structure or ground state is in some doubt; see the notes after the results.", "structure": {"cell": {"a": 6.914, "b": 11.871, "c": 9.359, "beta": 79.53}, "sites": [["Tl", "4g", 0, 0.1687, 0], ["Br", "4i", 0.1146, 0, 0.1721], ["Br", "4i", 0.3431, 0, 0.4761], ["Br", "8j", 0.1327, 0.3272, 0.1753]], "relaxed_in": "r²SCAN+rVV10", "starting_structure": "a calculated one from the Alexandria database"}, "values": {"band_gap_eV": 2.3, "gap_type": "indirect", "valence_top_at": "near k = (0.34, 0, 0.31)", "conduction_bottom_at": "zone-boundary point k = (0, 1, 0.5)", "least_direct_gap_eV": 2.41, "least_direct_gap_at": "zone-boundary point k = (0, 1, 0.5)", "band_gap_with_spin_orbit_eV": 2.27, "least_direct_gap_with_spin_orbit_eV": 2.33}, "ground_state": {"method": "r²SCAN+rVV10", "program": "dft", "energy_above_hull_meV_per_atom": 53, "band_gap_eV": 1.56, "band_gap_with_spin_orbit_eV": 1.53, "magnetic_order": "none"}, "notes_on_the_results": {"notes": ["The remaining notes are on the crystal's structure and ground state.", "The crystal's relaxation moved far from the starting structure."]}, "run_times": {"this_property": ["HSE06 single point with band energies, 2 runs (10 atoms): 11 s (12 k-points, bands at 2 k-points) and 23 s (24 k-points, bands at 5 k-points) on 16 vCPUs (Intel Xeon).", "HSE06+SOC single point with band energies (10 atoms, 12 k-points, bands at 2 k-points): 54 s on 16 vCPUs (Intel Xeon).", "Together these used 23 vCPU-minutes."]}}